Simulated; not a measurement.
{"formula": "HgZnS2", "space_group": "P-4m2", "property": "point defect", "of": {"defect": "Li on Zn's site"}, "method": {"name": "DD-RSH-CAM supercell at one k-point, with the atoms held where r²SCAN left them after a search in PBEsol, and corrected for its size", "program": "VASP 6.6.1, with our DFT code for the band gap and the permittivities, and pydefect 0.10.1 for the correction", "known_error": "Four deep acceptors' levels were 0.4 to 1.2 eV deeper than measured."}, "notes": ["Charges from +1 to −1 were calculated, in a supercell of 48 atoms whose images lie 10.6 Å apart. There, at one mean-value k-point, away from Γ, VASP relaxed nine defect structures with PBEsol, and then, with r²SCAN, the best at each charge that the defect held. A relaxation stops, often at its first step in the second functional, once it is predicted to gain under 4 meV more in the first or 8 meV in the second, and that gain is counted. One that runs out of steps may have up to 50 meV left. The size correction (after Kumagai and Oba) uses a static permittivity of 11.9 to 17.4 by axis.", "This Li has no valence electron left to give once the defect's charge is −1, so at +1 the further holes are on the host's atoms. Only the nearest neighbours are listed, so longer bonds may be left out."], "caution": "The crystal's structure or ground state is in some doubt; see the notes after the results.", "structure": {"cell": {"a": 3.963, "c": 5.744}, "sites": [["Hg", "1a", 0, 0, 0], ["Zn", "1c", 0.5, 0.5, 0.5], ["S", "2g", 0, 0.5, 0.28]], "relaxed_in": "r²SCAN", "starting_structure": "a calculated one from the Open Quantum Materials Database"}, "values": {"host_band_gap_eV": 1.91, "stable_charges": [1, -1], "transition_levels": [{"charges": "+1/-1", "above_valence_band_eV": 0.37, "below_conduction_band_eV": 1.54}]}, "ground_state": {"method": "r²SCAN", "program": "our DFT code", "energy_above_hull_meV_per_atom": 34, "magnetic_order": "none"}, "notes_on_the_results": {"notes": ["VASP then ran DD-RSH-CAM on three of the defect's structures and on the perfect cell, with the atoms held. Those are the states that were stable in r²SCAN or might become so, and the hybrid hasn't tested any other charge. The valence-band top is the perfect cell's highest level, moved by r²SCAN's step from its k-point to the true top, and the gap of 1.9 eV is DD-RSH-CAM's by our DFT code. These values leave out spin–orbit coupling, which narrows the ground state's gap by 0.02 eV. DD-RSH-CAM's share of exact exchange falls from 100% at short range to 14% at long range, which is the inverse of the crystal's electronic permittivity, and is half way between at 0.4 Å.", "As the Fermi level rises through the gap, the defect's charge goes from +1 to −1. (+1/−1) lies 0.37 eV above the valence-band top and 1.54 eV below the conduction-band bottom. It takes more than one electron at once (negative U), and there the charge 0 lies 0.24 eV higher.", "Counting from the valence-band top, the study from r²SCAN's energies, in HSE06's gap of 1.5 eV, has (+1/−1) at 0.08 eV. That puts (+1/−1) 1.46 eV below HSE06's conduction-band bottom.", "At a charge of −1, it has 4 S at 2.41 Å, where Zn had 4 S at 2.35 Å. At a charge of +1, it has 4 S at 2.28 to 2.38 Å, where Zn had 4 S at 2.35 Å, and lies 0.5 Å off the site, and 2 S atoms have moved 0.9 Å off their sites, and two S have formed a bond of 2.11 Å.", "The remaining notes are on the crystal's structure and ground state.", "Learned potentials relaxed some other structures of this formula and put them higher, and DFT didn't calculate them, so one may still be lower.", "Without spin–orbit coupling, a narrow gap in r²SCAN of a compound of Sb, Te, Hg or Tl can be too wide as well as too narrow."]}, "run_times": {"this_property": ["Our DFT code, r²SCAN DFPT permittivity and Born charges with their ground state (4 atoms, 256 k-points, 864-point k-mesh for the density and further k-points of its own for the field's response): 61 s on 4 vCPUs (AMD EPYC).", "Our DFT code, RPA@r²SCAN dielectric matrix at one q-point with its ground state (4 atoms, 4 k-points, 810 empty bands, 150 eV screening cutoff): 9 s on 4 vCPUs (AMD EPYC).", "Our DFT code, DD-RSH-CAM single point (4 atoms, 245 k-points): 29 s on 16 vCPUs (AMD EPYC).", "Our DFT code, DD-RSH-CAM's screened stand-in single point with band energies (4 atoms, 245 k-points, bands at 2 k-points): 43 s on 16 vCPUs (AMD EPYC).", "Our DFT code, r²SCAN single point (4 atoms, 96 k-points): 6 s on 4 vCPUs (AMD EPYC).", "Our DFT code, HSE06 single point with band energies (4 atoms, 245 k-points, bands at 2 k-points): 23 s on 16 vCPUs (AMD EPYC).", "Our DFT code, r²SCAN single point with band energies (4 atoms, 216 k-points, bands at 4 k-points): 6 s on 4 vCPUs (AMD EPYC).", "Our DFT code, r²SCAN DFPT Γ-point phonons, permittivity and Born charges with their ground state (4 atoms, 256 k-points, 864-point k-mesh for the density and further k-points of its own for the field's response): 69 s on 4 vCPUs (AMD EPYC).", "pydefect, finite-size charge corrections, 11 runs: 2 to 3 s each on 4 vCPUs, summing to 23 s.", "Its runs, timed or not, include those on the perfect crystal, and the semilocal search for the defect's structures."]}}